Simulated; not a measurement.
{"formula": "EuPO4", "space_group": "P2_1/c", "property": "the elastic constants, and the bulk, shear and Young's moduli, in a hybrid", "method": {"name": "small strains in a hybrid, starting from the crystal as relaxed in r²SCAN0", "program": "dft", "run_in": "r²SCAN0", "as_run": ["The DFT code strained the relaxed crystal in r²SCAN0. Its stresses aren't corrected for its coarse k-mesh, since r²SCAN may not hold this insulator's state."], "in_general": "The crystal is strained slightly along each independent direction, in the hybrid that relaxed it and its own magnetic order. Each cell's atoms are relaxed on a coarse k-mesh, and r²SCAN's change of stress on a fine one corrects for that, except in a magnetic or correlated insulator, or where a strain nearly closes r²SCAN's gap. The moduli are Hill's means at 0 K. The DFT code relaxes the crystal and each strained cell's atoms, and gives the stresses. Our own scripts combine them and fit the constants."}, "caution": "Some of these results are doubtful; see the notes after them.", "values": {"bulk_modulus_in_GPa": 134, "shear_modulus_in_GPa": 67, "Young's_modulus_in_GPa": 171}, "structure": {"cell": {"a": 6.325, "b": 6.857, "c": 7.998, "beta": 126.25}, "sites": [["Eu", "4e", 0.1859, 0.157, 0.2811], ["P", "4e", 0.3102, 0.662, 0.1972], ["O", "4e", 0.1196, 0.6648, 0.6169], ["O", "4e", 0.1879, 0.5043, 0.2498], ["O", "4e", 0.3396, 0.6026, 0.0279], ["O", "4e", 0.4099, 0.2118, 0.1221]], "relaxed_in": "r²SCAN0", "starting_structure": "a measured one from the Crystallography Open Database"}, "notes_on_the_results": {"notes": ["The DFT code strained the relaxed crystal in r²SCAN0. Its stresses aren't corrected for its coarse k-mesh, since r²SCAN may not hold this insulator's state.", "Elastic constants in GPa (atoms relaxed under strains of about 1%, x along a and y in the plane of a and b): C₁₁ = 272, C₁₂ = 75.9, C₁₃ = 85.6, C₂₂ = 251, C₂₃ = 84.3, C₃₃ = 211, C₄₄ = 63.4, C₅₅ = 59.4, C₆₆ = 59.0, C₁₅ = 1.5, C₂₅ = −18.6, C₃₅ = −17.9, C₄₆ = −14.2.", "A polycrystal, by Hill's mean: bulk modulus 134 GPa, shear modulus 66.6 GPa, Young's modulus 171 GPa, Poisson's ratio 0.29."]}, "run_times": {"this_calculation": ["r²SCAN0 relaxation in a fixed cell for the elastic constants, 9 runs (24 atoms, 36 k-points, spin-polarised): from 2.7 min (5 steps) to 8.8 min (7 steps) on 16 vCPUs, summing to 43 min."]}}